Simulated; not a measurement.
{"formula": "Mg2RhIn", "space_group": "P4/mmm", "property": "optical response and colour of a metal", "method": {"name": "r²SCAN", "program": "dft", "known_error": "In our tests on 21 metals, its reflectance near 633 nm missed the measured one by 4 percentage points in the median, but by 19 to 28 in copper, TiN and AuAl₂, and in an earlier test by 38 in VN."}, "notes": ["The spectrum is that of independent particles, without local fields or spin–orbit coupling. The free electrons' damping isn't calculated, but taken as 0.1 eV. The transitions between bands are smeared by 0.1 eV, and their lifetimes, which would smooth peaks and dips, are left out.", "A reflectance is a flat surface's at normal incidence, and the colour is that of its mirror reflection in daylight. They and ε are means over polarisations. The film is free-standing and has that mean ε, and the sunlight is AM1.5G. The sphere is far smaller than the wavelength, and a value for a range is a mean over photon energy. The dip is the lowest clear local minimum from 390 to 750 nm, and its place is only rough.", "The lowest plasmon is taken as the first energy at which ε₁ rises through zero with an ε₂ under 2, or under 5 if that zero is sharp. The strongest peak of energy loss can lie far higher. Over 8 eV ε₁ often grazes zero, so the plasmon can be many eV wide, and another zero could have counted. Its energy hasn't been tested against measurement."], "values": {"unscreened_plasma_energy_of_free_electrons_eV": 6.66, "least_unscreened_plasma_energy_over_polarisations_eV": 6.26, "polarisation_of_plasmon_and_onset": "along c", "lowest_plasmon_eV": 12.18, "interband_onset_eV": null, "reflectance_percent": {"450 nm": 56, "550 nm": 67, "633 nm": 71, "650 nm": 71}, "permittivity_at_633_nm": {"ε1": -14, "ε2": 17}, "dip_in_reflectance": {"wavelength_nm": 400, "reflectance_percent": 53}, "interband_ε2": {"0.5 eV": 41, "0.75 eV": 55, "1 eV": 45, "1.25 eV": 26, "1.5 eV": 22, "2 eV": 15, "3 eV": 11, "5 eV": 4.4}, "plasmonic_quality_−ε1/ε2_at_633_nm": 0.86, "colour_CIELAB": {"L*": 86, "a*": 0, "b*": 9, "C*": 9}, "sunlight_absorbed_by_an_opaque_piece_percent": 28, "daylight_through_a_10_nm_film_percent": 28, "width_of_hyperbolic_range_eV": 0.0, "absorption_of_a_small_sphere_in_water_um2_per_um3": {"400 to 700 nm": 19, "700 to 1350 nm": 3.4}, "mean_interband_ε2_from_800_to_2500_nm": 38}, "structure": {"cell": {"a": 3.2, "c": 7.16}, "sites": [["Mg", "2g", 0, 0, 0.1998], ["Rh", "1c", 0.5, 0.5, 0], ["In", "1d", 0.5, 0.5, 0.5]], "relaxed_in": "r²SCAN", "starting_structure": "a calculated one from the Alexandria database"}, "ground_state": {"method": "r²SCAN", "program": "dft", "energy_above_hull_meV_per_atom": 49, "magnetic_order": "none"}, "notes_on_the_results": {"notes": ["The free electrons' plasma energy is 6.66 eV (6.3 across c and 7.4 along c). The plasmon is given for light polarised along c, where the crystal conducts best. With the transitions between bands, the lowest plasmon lies at 12.18 eV, where that polarisation's ε₁ rises through zero and ε₂, with the free electrons' part, is 0.75.", "Up to 8 eV, the mean ε₂ of the transitions between bands has a local peak of 61 at 0.8 eV. For light polarised along c, the ε₂ of the transitions between bands is already over 1 at 0.3 eV, the lowest energy that is looked at, so no onset is given. A clear window, in which it stays under 1 just above the plasmon, is looked for only where the plasmon lies under 5 eV.", "At 633 nm, depending on the polarisation, it reflects 70% across c and 73% along c, a contrast of 3 points.", "The absorption of a small sphere of it in water has no strong, clear peak between 0.5 and 5 eV, but rises to 120 μm² per μm³ by 5 eV. The sphere's plasmon needs ε₁ near −3.5 and a small ε₂.", "The remaining notes are on the crystal's structure and ground state.", "Another structure of this formula, one from Alexandria in space group P6_3/mmc, lies 23 meV per atom below the crystal."]}, "run_times": {"this_property": ["r²SCAN single point with independent-particle optics (4 atoms, 768 k-points, 192-point k-mesh for the optics, 54 bands, k·p interpolation between the k-points): 21 s on 4 vCPUs (Intel Xeon)."]}}